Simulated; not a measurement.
{"formula": "LiInTe2", "space_group": "Pna2_1", "property": "relaxed structure and formation energy", "method": {"name": "r²SCAN+rVV10", "program": "dft"}, "notes": ["A learned potential took the relaxation's first steps, and DFT finished it. No distortion of lower symmetry was looked for, except any that an order of spins or orbitals brings, so the crystal may be unstable against one.", "The values with spin–orbit coupling rest on a further run, with no atom moved. All the others leave it out.", "The hull is built from a list of measured and predicted phases of these elements, in the same method. Most of those were relaxed by a learned potential and then loosely by DFT, which in a few left the potential's cell as it was.", "A label such as Te1 counts that element's sites, in the structure's order.", "The formation energy is relative to bcc Li, fcc In and trigonal Te.", "The gap in r²SCAN+rVV10 is typically 20 to 30% too narrow, by our tests.", "With spin–orbit coupling a gap in r²SCAN+rVV10 is usually too narrow, so it needn't be nearer the real one than the gap without."], "structure": {"cell": {"a": 7.786, "b": 9.092, "c": 7.408}, "sites": [["Li", "4a", 0.0884, 0.1223, 0], ["In", "4a", 0.0783, 0.6256, 0.0014], ["Te", "4a", 0.0799, 0.6311, 0.3798], ["Te", "4a", 0.084, 0.1213, 0.3714]], "relaxed_in": "r²SCAN+rVV10", "before_relaxation": {"source": "a guess, made by putting other elements into another crystal's structure, and relaxing or resizing it with learned potentials", "space_group": "Pna2_1", "cell": {"a": 7.831, "b": 9.154, "c": 7.427}, "sites": [["Li", "4a", 0.0897, 0.1237, 0], ["In", "4a", 0.0762, 0.627, 0.0007], ["Te", "4a", 0.0787, 0.6303, 0.3791], ["Te", "4a", 0.0855, 0.1204, 0.3726]]}}, "values": {"formation_energy_eV_per_atom": -0.743, "energy_above_hull_meV_per_atom": 0, "cohesive_energy_eV_per_atom": 3.06, "band_gap_eV": 1.98, "gap_is_direct": true, "least_direct_gap_eV": 1.98, "density_g_per_cm3": 4.77, "volume_Å3_per_atom": 32.78, "magnetic_order": "none", "formation_energy_with_spin_orbit_eV_per_atom": -0.738, "band_gap_with_spin_orbit_eV": 1.7, "least_direct_gap_with_spin_orbit_eV": 1.7, "dimensions_of_bonding": 3, "is_polar": true, "nearest_neighbours_Å": {"Li–Te": 2.73, "In–Te": 2.79}, "neighbours": {"Li": "4 Te (1 at 2.73, 2 at 2.75 and 1 at 2.76 Å) [LiTe₄ tetrahedron]", "In": "4 Te (1 at 2.79 and 3 at 2.80 Å) [InTe₄ tetrahedron]", "Te1": "2 Li at 2.73 and 2.75 Å and 2 In at 2.79 and 2.80 Å", "Te2": "2 Li at 2.75 and 2.76 Å and 2 In at 2.80 Å"}, "lowest_mixture_of_other_formulas": [{"formula": "LiIn5Te8", "space_group": "C2", "share_of_atoms": 0.7, "formation_energy_eV_per_atom": -0.516, "structure_is_by_analogy": true}, {"formula": "Li2Te", "space_group": "Fm-3m", "share_of_atoms": 0.3, "formation_energy_eV_per_atom": -1.178, "structure_is_from": "the Materials Project"}], "energy_above_that_mixture_meV_per_atom": -28}, "measured": ["Measured on LiInTe2 (chalcopyrite, I-42d): band gap 1.46 eV.", "Measured on LiInTe2 (tetragonal, I-42d): band gap 1.5 eV (direct).", "Measured on LiInTe2 (tetragonal, I-42d): density 4.87 g/cm³."], "notes_on_the_results": {"notes": ["Through its 4 Te, Li shares corners with 4 Li (Li–Te–Li 111 to 112°) and 8 In. Through its 4 Te, In shares corners with 8 Li and 4 In (In–Te–In 107 to 108°).", "Another structure of this formula, one from the Materials Project in space group I-42d, lies 3 meV per atom below the crystal, which counts as a tie, and has nearly the same volume.", "The relaxed crystal is itself among the listed phases, one built by analogy with a form of LiInSe₂.", "No moments survive from a start with parallel spins.", "The band gap is direct, at Γ."], "on_the_method": {"known_error": "On compounds with a large volume per atom in our tests, it missed measured formation enthalpies by 0.06 eV per atom and volumes by 1.7% on average. Its competing phases and elements may have used any of our builds. Put on one zero, their energies agreed within 0.13 meV per atom in nine of ten, but about one magnetic run in fifty ended in another state."}}, "run_times": {"relaxation_and_ground_state": ["The learned potential PET-MAD, first guess at the structure, which DFT may not use (16 atoms): 9 s on 4 vCPUs (AMD EPYC).", "r²SCAN+rVV10 single point, 2 runs (16 atoms, 3×3×3 k-mesh): 24 s and 79 s (spin-polarised) on 4 vCPUs (Intel Xeon).", "r²SCAN+rVV10 single point (16 atoms, 80 k-points): 15 s on 16 vCPUs (Intel Xeon).", "r²SCAN+rVV10 relaxation (16 atoms, 3×3×3 k-mesh, 5 steps): 17 s on 16 vCPUs (Intel Xeon).", "r²SCAN+rVV10 single point with band energies (16 atoms, 3×3×3 k-mesh, bands at 42 k-points): 22 s on 16 vCPUs (Intel Xeon).", "r²SCAN+rVV10 single point with band energies (16 atoms, 3×3×3 k-mesh, bands at 4 k-points): 27 s on 4 vCPUs (Intel Xeon).", "r²SCAN+rVV10+SOC single point with band energies, 2 runs (16 atoms, 3×3×3 k-mesh): 24 s (with a search for the band edges over many further k-points) and 34 s (bands at 12 k-points) on 16 vCPUs (Intel Xeon).", "Together these used 39 vCPU-minutes."]}}